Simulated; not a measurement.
{"formula": "BaO2", "space_group": "I4/mmm", "property": "relaxed structure and ground state", "method": {"name": "PBE", "program": "dft", "in_general": "The crystal is relaxed with density functional theory in a plane-wave PAW code, using PBE, a GGA functional, with spin. DFT starts from a learned potential's guess (PET-MAD or PET-OMat) where that lies near the starting structure, and from the starting structure too where the guess goes far. A few collinear magnetic orders are tried wherever a moment survives, and the relaxation keeps the starting symmetry unless such an order lowers it. All this is at 0 K, for perfectly ordered crystals, without zero-point energy, spin–orbit coupling, a Hubbard U or long-range dispersion forces."}, "values": {"volume_Å3_per_atom": 16.98, "density_g_per_cm3": 5.52, "formation_energy_eV_per_atom": -1.881, "band_gap_eV": 2.31, "least_direct_gap_eV": 2.31, "magnetic_order": "none"}, "structure": {"cell": {"a": 3.836, "c": 6.923}, "sites": [["Ba", "2a", 0, 0, 0], ["O", "4e", 0, 0, 0.3923]], "relaxed_in": "PBE", "starting_structure": "a measured one from the Crystallography Open Database", "before_relaxation": {"space_group": "I4/mmm", "cell": {"a": 3.811, "c": 6.822}, "sites": [["Ba", "2a", 0, 0, 0], ["O", "4e", 0, 0, 0.391]]}}, "measured": ["Measured at an unlisted temperature: a = 3.811 Å and c = 6.822 Å (Wong-Ng and Roth, Physica C Superconductivity, 1994; COD 9013413). The relaxed volume is 2.8% larger. In the measured cell, the relaxed fractional coordinates put every atom within 0.01 Å of its measured place."], "notes_on_the_results": {"notes": ["Relaxed BaO₂: space group I4/mmm, 3 atoms in the primitive cell, 16.98 Å³ per atom, 5.52 g/cm³", "Neighbours: Ba has 10 O (2 at 2.72 and 8 at 2.81 Å). O has 1 O at 1.49 Å and 5 Ba (1 at 2.72 and 4 at 2.81 Å). The shortest Ba–Ba distance is 3.84 Å.", "Formation energy: −1.881 eV per atom, from bcc Ba (space group Im-3m) and O₂ molecules.", "Magnetism: no moments survive from a start with parallel spins.", "Band gap (PBE): 2.31 eV, direct, at the zone-boundary point k = (0, 0, 1). Here k is in the reciprocal axes of the conventional cell."]}, "run_times": {"this_calculation": ["The learned potential PET-MAD, first guess at the structure, which DFT may not use (3 atoms): 10 s on 4 vCPUs (AMD EPYC).", "PBE single point, 2 runs (3 atoms): 2 s (200 k-points, spin-polarised) and 2 s (800 k-points) on 4 vCPUs (Intel Xeon).", "PBE relaxation (3 atoms, 200 k-points, 8 steps): 5 s on 4 vCPUs (Intel Xeon).", "PBE single point with band energies, 2 runs (3 atoms, 200 k-points): 1 s (bands at 3 k-points) and 2 s (bands at 112 k-points) on 4 vCPUs (Intel Xeon).", "Together these used 88 vCPU-seconds."]}}